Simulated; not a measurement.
{"formula": "Sr8Fe8O23", "space_group": "I4/mmm", "property": "magnetocrystalline anisotropy and orbital moments", "method": {"name": "r²SCAN with spin–orbit coupling, by second variation with a local stand-in for r²SCAN's exchange–correlation kernel in the spins' response", "program": "dft", "known_error": "On 20 ferromagnetic metals in our tests, given their measured structures and orders, it had the measured easy direction for 15 and the anisotropy constant within a factor of two for 10, but another order can reverse its sign."}, "notes": ["These values belong to the calculated collinear order, which may well not be the real one, and another order would have others.", "The finest k-mesh has 1,000 points, with 246 empty bands and a smearing of 0.1 eV.", "In the calculated order, spins are opposed in all of the Fe2–Fe2 pairs at 3.78 Å and in none of the Fe1–Fe1 pairs at 3.85 Å. An element's sites are numbered as they come in the structure. The real crystal's pattern can be another.", "The remaining notes are on the crystal's structure and ground state.", "r²SCAN+U can choose the wrong magnetic order, or give one to a crystal that really has none."], "caution": "The crystal's structure or ground state is in some doubt; see the notes after the results.", "structure": {"cell": {"a": 10.93, "c": 7.701}, "sites": [["Sr", "8i", 0.2516, 0, 0], ["Sr", "8j", 0.2416, 0.5, 0], ["Fe", "4d", 0, 0.5, 0.25], ["Fe", "4e", 0, 0, 0.2453], ["Fe", "8f", 0.25, 0.25, 0.25], ["O", "2a", 0, 0, 0], ["O", "4c", 0, 0.5, 0], ["O", "8h", 0.2382, 0.2382, 0], ["O", "16k", 0.1241, 0.6241, 0.25], ["O", "16m", 0.119, 0.119, 0.2791]], "relaxed_in": "r²SCAN+U (U = 2.5 eV on Fe)", "starting_structure": "a measured one from the Crystallography Open Database"}, "values": {"anisotropy_constant_MJ_per_m3": null}, "ground_state": {"method": "r²SCAN+U", "program": "dft", "energy_above_hull_meV_per_atom": 2, "magnetic_order": "ferrimagnetic", "kind_of_order_is_decided_in_this_method": false}, "notes_on_the_results": {"notes": ["None of the figures below is given as a value, since it is an oxide or a halide that comes out as a metal, which is often false and then spoils the anisotropy.", "Spin–orbit coupling is added to the collinear state by second variation. In r²SCAN the spin moments within atomic spheres are Fe1 3.19; Fe2 3.12 and −2.76; Fe3 3.52; O2 0.13; O3 0.18; O4 0.15; O5 0.18 and 0.02 μB. This calculation leaves out the U, so its moments and gap differ from the ground state's. The net spin moment gives μ₀M = 0.66 T.", "The easy axis comes out as c. Spins at right angles to it, along a, cost 0.096 meV per magnetic atom more, so K = 0.266 MJ/m³, to within about 0.014 from the k-points and their smearing.", "Orbital moments within atomic spheres, in second variation, with the spins along c and then along a, and positive where parallel to the atom's spin: Fe1 0.009 and 0.010; Fe2 −0.003 and 0.015; Fe3 0.013 and 0.010; O2 0.000 and 0.003; O3 −0.001 and 0.003; O4 0.003 and 0.001 μB.", "The remaining notes are on the crystal's structure and ground state.", "The magnetic order is undecided, since the states that were compared may fill their orbitals differently.", "The Fe ions lie on a symmetry axis and, by a rough count from the net moment, may have their d level partly filled, and no run started from a Jahn–Teller distortion that alternates from ion to ion. So r²SCAN+U could have missed a gap that needs such a distortion, or an order of the orbitals or charges.", "In its magnetic order, a distortion shifts atoms by up to 0.02 Å, which is averaged out in the structure that is given.", "The crystal comes out as a metal with its U, which suits insulators: a U favours moments, and an order of charges or orbitals that would open a gap can be missed."]}, "run_times": {"this_property": ["r²SCAN single point with force-theorem magnetic anisotropy, 2 runs (39 atoms, 5×5×5 k-mesh, spin-polarised): 4.0 min and 14 min (10×10×10 k-mesh for the non-self-consistent bands) on 16 vCPUs (AMD EPYC).", "pymatgen, Ewald sums of magnetic dipoles: 2 s on 4 vCPUs (AMD EPYC).", "Together these used 4.9 vCPU-hours."]}}